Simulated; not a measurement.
{"formula": "Ba3CaRu2O9", "space_group": "P6_3/mmc", "property": "surface energy and band edges", "of": {"face": "(1 0 -1 0)", "termination": "2 Ba (out of Ba2Ru2), with 2 O at 0.11 Å, 2 O at 0.93 Å, 2 Ru (out of Ba2Ru2) at 1.70 Å and 4 O at 2.50 Å beneath it as cut"}, "method": {"name": "r²SCAN on a slab, with HSE06 for the band edges that are marked so", "program": "dft", "known_error": "Magnets with a gap are untested, and on ten faces of other crystals ionisation energies were on average 0.8 eV too low in r²SCAN and 0.4 eV off in HSE06, and up to 1.7 and 1.1 too low."}, "notes": ["The slab was started in the crystal's magnetic order, and no other was tried at the face.", "The band edges are the crystal's own, and leave out the face's states in the gap.", "The moments are sizes, for each element's outermost atoms, however deep those lie. Each is within a sphere whose radius is about 0.4 of its atom's shortest bond, so a change in that bond at the face changes the value by that alone.", "The cut isn't flat, but goes round some atoms.", "The cut breaks 37.1 Ba–O (2.93 to 3.13 Å) and 4.6 Ca–O (2.24 Å) bonds per nm², for the two new faces together.", "The slab's atoms weren't shaken in DFT, so any distortion that orders the orbitals at the face may have been missed. In our tests with a U on six faces whose ions have a choice of orbitals, shaking lowered two surface energies, by 12 and 23%.", "The slab is bare and stoichiometric. A learned potential (PET-OMat) chose its cut and starting positions, from which r²SCAN relaxed it, with its middle held. A reconstruction may have been missed.", "The remaining notes are on the crystal's structure and ground state.", "r²SCAN can choose the wrong magnetic order, or give one to a crystal that really has none."], "caution": "Some of these results are doubtful; see the notes after them.", "structure": {"cell": {"a": 5.906, "c": 14.592}, "sites": [["Ba", "2b", 0, 0, 0.25], ["Ba", "4f", "1/3", "2/3", 0.0954], ["Ca", "2a", 0, 0, 0], ["Ru", "4f", "1/3", "2/3", 0.6585], ["O", "6h", 0.5155, 0.031, 0.25], ["O", "12k", 0.1779, 0.3558, 0.5896]], "relaxed_in": "r²SCAN", "starting_structure": "a measured one from the Crystallography Open Database", "slab": {"atoms": 90, "thickness_A": 15.3, "surface_cell": {"a": 5.91, "b": 14.59, "gamma": 90.0}}}, "values": {"surface_energy_J_per_m2": 1.16, "ionisation_energy_eV": 3.54, "electron_affinity_eV": 2.12, "ionisation_energy_hse06_eV": 4.46, "electron_affinity_hse06_eV": 1.72, "gap_at_face_eV": 1.2, "filled_surface_states_above_valence_top_eV": 0.23, "tensile_surface_stress_averaged_over_directions_N_per_m": 0.8, "outer_atoms_move_out_from_slab_middle_A": {"Ba": -0.26}, "moment_within_spheres_of_topmost_atoms_μB": {"Ru": 1.32}, "their_moment_within_spheres_in_the_crystal_μB": {"Ru": 1.41}}, "ground_state": {"method": "r²SCAN", "program": "dft", "energy_above_hull_meV_per_atom": 0, "magnetic_order": "antiferromagnetic"}, "notes_on_the_results": {"notes": ["The surface stress isn't converged with thickness: a thinner slab gives 1.1 N/m.", "Another cut of this face gives 1.03 J/m².", "The remaining notes are on the crystal's structure and ground state.", "Without a U, the gap in r²SCAN of a compound with moments on an open d shell can be several times too narrow.", "The ground state leaves out spin–orbit coupling, which is strong on Ru, and can change or remove the moments, and with them the order and any gap."]}, "run_times": {"this_property": ["The learned potential PET-OMat, first guess at the structure, which DFT may not use (30 atoms): 12 s on 4 vCPUs (AMD EPYC).", "The learned potential PET-OMat, screening and relaxations of candidate slabs, 5 runs: from 63 s (at most 96 atoms, 1 face) to 17 min (at most 200 atoms, 9 faces) on 16 vCPUs, summing to 26 min.", "r²SCAN relaxation in a fixed cell, 8 runs (spin-polarised, cell with vacuum): from 90 s (60 atoms, 6 k-points, 6 steps) to 11 min (120 atoms, 3 k-points, 10 steps) on 16 vCPUs (Intel Xeon), summing to 42 min.", "r²SCAN relaxation in a fixed cell, 2 runs (14 k-points, spin-polarised, cell with vacuum): 14 min (120 atoms, 7 steps) and 22 min (180 atoms, 6 steps) on 32 vCPUs (Intel Xeon).", "r²SCAN single point, 4 runs (spin-polarised, cell with vacuum): from 17 min (120 atoms, 30 k-points) to 44 min (180 atoms, 30 k-points) on 32 vCPUs (Intel Xeon), summing to 2.1 h.", "r²SCAN single point, 20 runs (spin-polarised): from 42 s (60 atoms, 3 k-points, cell with vacuum) to 20 min (150 atoms, 8 k-points, cell with vacuum) on 16 vCPUs (Intel Xeon), summing to 1.7 h.", "r²SCAN single point, 3 runs (30 atoms, spin-polarised): from 75 s (32 k-points) to 3.9 min (40 k-points) on 4 vCPUs (Intel Xeon), summing to 8.1 min.", "HSE06 single point, 4 runs (spin-polarised): from 1.9 min (30 atoms, 32 k-points) to 14 min (60 atoms, 6 k-points, cell with vacuum) on 16 vCPUs (Intel Xeon), summing to 29 min.", "HSE06 single point (120 atoms, 4 k-points, spin-polarised, cell with vacuum): 8.3 min on 32 vCPUs (AMD EPYC).", "r²SCAN single point with band energies (30 atoms, 32 k-points, bands at 1 k-point, spin-polarised): 73 s on 4 vCPUs (Intel Xeon).", "r²SCAN single point with band energies, 3 runs (bands at 18 k-points, spin-polarised, cell with vacuum): from 6.4 min (90 atoms, 8 k-points) to 13 min (120 atoms, 15 k-points) on 16 vCPUs (Intel Xeon), summing to 28 min.", "Together these used 152 vCPU-hours.", "These runs were for 8 cuts of its faces together."]}}